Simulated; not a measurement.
{"formula": "ZnIn2Te4", "space_group": "I-42m", "property": "Raman spectrum", "method": {"name": "harmonic modes at Γ, from force constants by displacements in r²SCAN+rVV10, and Born charges and Raman tensors by perturbation theory in r²SCAN, with Placzek's formula for a powder's areas at 532 nm and 300 K, off resonance", "program": "The DFT code, with our own scripts for the modes, their symmetries and their areas", "known_error": "In our tests on 40 insulators, half of 110 measured Raman lines were met within 1.4%, and nine in ten within 7%; the line of largest area was the one that is measured strongest in 8 of 10 crystals (whose spectra we took from memory), and no efficiency was set against a measured one."}, "notes": ["Strongest means of largest area. Widths aren't calculated, and a narrow line may stand taller.", "Only a few kinds of bond are examined in naming a mode's motion, so it may also stretch others.", "Stability away from Γ wasn't calculated.", "The values leave out spin–orbit coupling.", "The remaining notes are on the crystal's structure and ground state.", "Without spin–orbit coupling, a narrow gap in r²SCAN+rVV10 of a compound of Sb, Te, Hg or Tl can be too wide as well as too narrow.", "With spin–orbit coupling a gap in r²SCAN+rVV10 is usually too narrow, so it needn't be nearer the real one than the gap without."], "caution": "Some of these results are doubtful; see the notes after them.", "values": {"lines_allowed_by_symmetry": 12, "strongest_line_cm-1": 99, "strongest_line_percent_of_area": 45, "strongest_line_efficiency_1e-9_per_cm_per_sr": 9100, "total_efficiency_1e-9_per_cm_per_sr": 20000, "lines": [{"frequency_cm-1": 50, "symmetry": "E", "area_percent_of_strongest": null, "kinetic_energy_and_motion": "Te 63%, In 25%"}, {"frequency_cm-1": 59, "symmetry": "B1", "area_percent_of_strongest": 1, "kinetic_energy_and_motion": "In 57%, Te 43%"}, {"frequency_cm-1": 69, "symmetry": "E", "area_percent_of_strongest": 13, "kinetic_energy_and_motion": "Te 54%, In 40%"}, {"frequency_cm-1": 79, "symmetry": "B2", "area_percent_of_strongest": "<1", "kinetic_energy_and_motion": "Te 66%, Zn 33%"}, {"frequency_cm-1": 99, "symmetry": "A1", "area_percent_of_strongest": 100, "kinetic_energy_and_motion": "Te 100%"}, {"frequency_cm-1": 136, "symmetry": "A1", "area_percent_of_strongest": 78, "kinetic_energy_and_motion": "Te 100%"}, {"frequency_cm-1": 145, "symmetry": "B2", "area_percent_of_strongest": 2, "kinetic_energy_and_motion": "Zn 56%, Te 44%; stretches Zn–Te"}, {"frequency_cm-1": 159, "symmetry": "E", "area_percent_of_strongest": 3, "kinetic_energy_and_motion": "In 57%, Te 41%; stretches In–Te"}, {"frequency_cm-1": 160, "symmetry": "E", "area_percent_of_strongest": 17, "kinetic_energy_and_motion": "Te 50%, In 50%; stretches In–Te"}, {"frequency_cm-1": 174, "symmetry": "E", "area_percent_of_strongest": 5, "kinetic_energy_and_motion": "Zn 71%, Te 29%; stretches Zn–Te"}, {"frequency_cm-1": 181, "symmetry": "B1", "area_percent_of_strongest": "<1", "kinetic_energy_and_motion": "Te 57%, In 43%; stretches In–Te"}, {"frequency_cm-1": 183, "symmetry": "B2", "area_percent_of_strongest": "<1", "kinetic_energy_and_motion": "In 71%, Te 26%; stretches In–Te"}], "optical_modes_by_where_symmetry_allows_them": {"Raman": "2A1 + 2B1", "Raman and infrared": "3B2 + 5E", "neither Raman nor infrared": "A2"}, "mean_electronic_permittivity": 8.76}, "structure": {"cell": {"a": 6.195, "c": 12.246}, "sites": [["Zn", "2a", 0, 0, 0], ["In", "4d", 0, 0.5, 0.25], ["Te", "8i", 0.2363, 0.2363, 0.3927]], "relaxed_in": "r²SCAN+rVV10", "starting_structure": "a calculated one from the Alexandria database"}, "ground_state": {"method": "r²SCAN+rVV10", "program": "dft", "energy_above_hull_meV_per_atom": 0, "magnetic_order": "none"}, "notes_on_the_results": {"notes": ["Its lines under 50 cm⁻¹ aren't counted among the strongest, in the shares or in the efficiencies. They lie close to the laser's own line, and their areas go nearly as the inverse square of an unsure frequency. As calculated, and in percent of the strongest line above 50 cm⁻¹, the area is 135 at 50 cm⁻¹.", "The line at 136 cm⁻¹ is 78% as strong as the strongest, so the calculation's error could make them change places.", "In the vibration at 99 cm⁻¹, with the largest move of an atom taken as 0.1 Å, the first-order changes of length include +0.06 Å for Zn–Te (2.66 Å long) and +0.03 Å for In–Te (2.80 Å long).", "With a least direct gap of only 1.10 eV in r²SCAN+rVV10, the Raman strengths are rough, and in our test a gap of 1.2 eV gave ZnO the wrong strongest line. They grow fast as a gap narrows, so any error in the gap shows in them, and a laser of 2.33 eV that is near the real gap, or above it, gives other strengths, by resonance.", "Polar modes are given at their transverse frequencies, with only the Raman area that is scattered within about 15 cm⁻¹ of those. Their longitudinal and oblique waves scatter at other frequencies, up to 196 cm⁻¹, and are left out of the lines, the total and the shares."]}, "run_times": {"this_property": ["r²SCAN+rVV10 finite-difference Γ-point phonons with their ground state (7 atoms, 5×5×5 k-mesh): 30 s on 16 vCPUs (AMD EPYC).", "r²SCAN DFPT permittivity and Born charges with their ground state (7 atoms, 5×5×5 k-mesh, 7×7×7 k-mesh for the density and further k-points of its own for the field's response): 39 s on 16 vCPUs (AMD EPYC).", "r²SCAN DFPT Raman tensors and χ⁽²⁾ with their ground state (7 atoms, 4×4×4 k-mesh, 9×9×9 k-mesh for the density and further k-points of its own for the field's response): 7.1 min on 16 vCPUs (AMD EPYC).", "Together these used 2.2 vCPU-hours."]}}